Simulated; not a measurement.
{"step": "Al(CH3)2Cl* → Al(CH3)Cl* + CH3*", "covered_by": "Al*, 12 in the cell, or 12.8 a nm²", "face": "NiAl(110)", "about": "Part of a network of reactions for the thermal atomic layer deposition of NiAl on itself. The slab was cut from the crystal at rev-vdW-DF2's lattice (a = 2.881 Å), and is 6.2 Å thick, with its lowest 50% of atoms held and Al and Ni outermost. In rev-vdW-DF2 it had the lowest surface energy of 8 endings of 5 low-index faces that aren't polar, each in its smallest cell, at chemical potentials midway between those of the film's equilibria with its two neighbouring solids. In rev-vdW-DF2's tests of this slab with Cl, CO and an adatom, a finer k-mesh than the energies' moved an energy of adsorption by up to 0.02 eV (1.2%), a wider cell (where the site was the same) by 0.01 eV (1.1%), and more held layers by 0.04 eV (2.9%), where the percentages are of those energies' mean size.", "method": "Plane-wave PAW DFT in our DFT code. rev-vdW-DF2 made the structures and vibrations, from starts that learned potentials proposed, and r²SCAN+rVV10, optB88-vdW and RPBE are single points on those structures. optB88-vdW is close kin to rev-vdW-DF2, so their agreement shows little. RPBE has no dispersion, so it binds large fragments too weakly, to the slab and to each other. A star marks what is adsorbed. Energies are electronic, with no zero-point energy unless they say so. PET-MAD ran with D3 dispersion. The slab is Al32Ni32, with its lowest 32 atoms held, in a cell of 0.94 nm² by 25 Å, with a dipole correction. Its k-mesh is 2×2 shifted for structures and 3×3 for energies, which are extrapolated from a Gaussian smearing of 0.2 eV. Each energy had a search for lower electronic states. rev-vdW-DF2's also tested for a magnet, and the other methods have spin only where it found one. In a bond or a structure the slab's atoms are marked (s) and the layer's (l), and z is from the slab's highest atom under the layer alone. Atoms count as bonded within 1.22 times the sum of their covalent radii plus 0.1 Å, and hollows of different stacking aren't told apart. Wavenumbers are with the slab held still, so by the reduced mass the stretch of a bond to one of its atoms is too low, by up to about half where that atom is much the lighter. The layer is held still too, so the stretch of a heavy atom's bond to one of its light atoms can be several times too low. The layer serves as the surface. Its atoms stay near their places in the lowest arrangement found in which all touch the slab, and none of the slab's moves by over about 1.8 Å. Each energy is taken against that layer alone. Whatever the equation names is added to the whole layer. Whether such a layer would form, or last at a process's temperature, isn't tested here. Each reactant and product is at its lowest found, in a cell of its own with the whole layer.", "the_layer_alone_in_rev-vdW-DF2": {"copies_by_their_bonds": {"Al to 2 Al and 2 Ni": 8, "Al to 2 Al": 4}, "contacts_of_bonding_length_between_copies": {"Al–Al": 24}}, "search": "The learned potential PET-MAD began 18 scans and 40 guesses with the bonds half made, and refined the lowest. DFT tried 2 of its lowest paths, and a lower one may exist. Moves between sites are taken to be faster than the step.", "known_errors": ["Against 15 barriers of small molecules on Ru, Rh, Ir and NiAl, derived from measurements (three are those of functionals that match molecular beams, one of them RPBE), the mean absolute error was 0.41 eV (46% of the mean size) in rev-vdW-DF2, 0.50 (55%) in r²SCAN+rVV10, 0.35 (39%) in optB88-vdW and 0.16 (18%) in RPBE. On average rev-vdW-DF2 put the 7 from the gas 0.56 eV (77%) too low, the 5 splittings on the surface 0.29 eV (31%) too low and the 3 recombinations 0.28 eV (22%) too high. In rev-vdW-DF2, 29 differences between them of over 0.2 eV (0.87 on average) were 58% off, and 86% had the right sign. So rev-vdW-DF2 missed our pass mark (0.2 eV and 25%, with differences under 50% off and 85% right in sign). RPBE met it. Trends between faces are barely tested. No measured case had a halogen, a precursor or a large ligand, or was on Mo or a silicide.", "In all 26 whole reactions that were checked against tabulated enthalpies (of metal halides, carbonyls and RuO₄), all four methods put the way from the gaseous precursor to the film too far uphill, by a mean 1.6 to 1.9 eV a molecule (47% to 57% of the mean size). Their spread doesn't show this error, and how it's shared among the steps is unknown.", "That check is of clean faces. Among spectators only two values were checked, water's binding among O on Ru and CO's barrier to burning among O on Rh (with 0.44 of a layer, against the measured 0.5), and the mean absolute error was 0.18 eV (20% of the mean size) in rev-vdW-DF2, 0.33 (37%) in r²SCAN+rVV10, 0.18 (21%) in optB88-vdW and 0.27 (30%) in RPBE. These are too few for a pass.", "A lower arrangement may exist. A fragment that is no step's reactant has seldom had such a start.", "Of 161 random states and tops on covered faces, a search twice as long from another seed found one lower by over 0.1 eV for 29 (18%), by 1.12 eV at most, and only a higher one for 25. It found one for 1 of the 2 that had none.", "In 14 random cases with no spin in the narrower cells, VASP's r²SCAN+rVV10 gave the saddles' heights over their two ends within 0.008 eV of this program's on average (1.0% of their mean size), and 0.04 eV at worst."], "outcome": "The top is a saddle that was converged on DFT's forces, with a negative curvature along its mode. DFT relaxations from its two sides gave the structures before and after it. Those could stop at 0.05 eV/Å, so either may be a shelf and no true minimum.", "top_above_the_reactants_eV": {"covered": {"rev-vdW-DF2": 0.14, "r²SCAN+rVV10": 0.17, "optB88-vdW": 0.16, "RPBE": 0.1, "range": "0.07 eV, 49% of their mean size (0.03 eV without RPBE)"}, "clean": {"rev-vdW-DF2": 0.27, "r²SCAN+rVV10": 0.26, "optB88-vdW": 0.29, "RPBE": 0.32}}, "top_above_the_free_molecule_eV": {"covered": {"rev-vdW-DF2": -1.06, "r²SCAN+rVV10": -1.08, "optB88-vdW": -1.12, "RPBE": -0.39, "range": "0.73 eV, 80% of their mean size (0.06 eV without RPBE)", "signs": "agree"}, "clean": {"rev-vdW-DF2": -0.89, "r²SCAN+rVV10": -1.02, "optB88-vdW": -0.92, "RPBE": 0.06}}, "rise_of_the_top_from_the_clean_face_eV": {"rev-vdW-DF2": -0.17, "r²SCAN+rVV10": -0.06, "optB88-vdW": -0.2, "RPBE": -0.45, "range": "0.39 eV, 177% of their mean size (0.14 eV without RPBE)", "signs": "agree"}, "rates": {"about": "By transition-state theory, at kT/h over the highest in free energy of the top and the two sides, with no tunnelling, diffusion or count of equivalent paths. Where two fragments meet, a constant is per site, and is to be multiplied by both coverages. The adsorbate's atoms vibrate harmonically on a rigid slab, with imaginary modes and those under 50 cm⁻¹ raised to that, which understates the entropy of what is loosely bound. They leave out the layer's own vibrations and the entropy of its arrangements. The products apart have no energy here, so no rise to them is counted.", "°C": [200, 300, 400], "forward": {"rev-vdW-DF2_zero_point_change_to_the_top_eV": -0.01, "rev-vdW-DF2_prefactor_over_the_top_at_300_°C_per_s": "2.3e+12", "log10_rate_constant_per_s": {"rev-vdW-DF2": [11.0, 11.2, 11.4], "r²SCAN+rVV10": [10.7, 11.0, 11.2], "optB88-vdW": [10.8, 11.1, 11.3], "RPBE": [11.4, 11.6, 11.7], "range": [0.7, 0.6, 0.5], "range_without_RPBE": [0.3, 0.2, 0.2]}}, "from_the_gas": {"about": "Of an ideal gas that is trapped at every collision, and then either leaves or takes this step, on 15 sites a nm².", "collisions_per_site_and_s_at_10_Pa": [8400.0, 7600.0, 7000.0], "log10_chance_per_collision": {"rev-vdW-DF2": [0.0, 0.0, 0.0], "r²SCAN+rVV10": [0.0, 0.0, 0.0], "optB88-vdW": [0.0, 0.0, 0.0], "RPBE": [-1.6, -2.1, -2.5], "range": [1.6, 2.1, 2.5], "range_without_RPBE": [0.0, 0.0, 0.0]}}}, "in_rev-vdW-DF2": {"apart": {"Al(CH3)2Cl*": "Al to 2 Al; Cl to 1 Al", "CH3*": "C to 1 Al"}, "along_the_path": {"before": {"eV_against_the_top_on_the_structures_mesh": -0.11, "parting_Al1–C6_Å": 2.14, "bonded": "Al to 2 Al; C to 1 Al; Cl to 1 Al"}, "top": {"eV_against_the_top_on_the_structures_mesh": 0.0, "parting_Al1–C6_Å": 2.71, "bonded": "Al to 2 Al; C to 1 Al; Cl to 1 Al"}, "after": {"eV_against_the_top_on_the_structures_mesh": -0.09, "parting_Al1–C6_Å": 3.57, "bonded": "Al to 2 Al; C to 1 Al; Cl to 1 Al"}}, "at_the_top": {"bonds_to_the_slab_Å": {"Al1–Al(l)": [2.57, 2.85], "C6–Al(l)": [2.04], "Cl10–Al(l)": [2.47]}, "own_bonds_Å": {"Al1–C2": 1.96, "Al1–Cl10": 2.31}, "bader_charge_e": -1.11, "bader_charges_e": {"Al1": 1.19, "C2": -0.72, "C6": -0.78, "Cl10": -0.87}, "work_function_eV": {"the_layer_alone": 4.4, "with_it": 4.29}, "wavenumbers_cm-1": "93i 42 69 78 109 123 138 141 159 175 223 316 432 549 626 638 660 668 1168 1171 1387 1394 1396 1406 2913 2936 2979 3012 3017 3027", "structure_Å": "Al1 0.00 0.00 4.38; C2 0.20 1.39 5.74; H3 1.25 1.72 5.78; H4 -0.08 1.03 6.74; H5 -0.42 2.27 5.49; C6 -2.47 -0.58 5.33; H7 -2.56 0.43 5.77; H8 -1.73 -1.16 5.90; H9 -3.43 -1.09 5.51; Cl10 0.87 -1.97 5.20; Al(l) -2.56 -0.60 3.29; Al(l) -0.21 -0.55 1.88; Al(l) 0.83 -2.89 2.91"}}, "notes_on_the_results": {"doubts": ["CH3* moves an atom of the slab or the layer by 0.93 Å, so it doesn't simply lie on the face as that was cut."]}, "run_times": ["a search for a fragment's layers with the learned potential PET-MAD (84 atoms): 852 s on 16 vCPUs (AMD EPYC).", "anneals by molecular dynamics, and relaxations with a learned potential, and not DFT (76 atoms): 113 s on one shared H100.", "relaxations with a learned potential, and not DFT (76 atoms): 1 s on one shared H100.", "rev-vdW-DF2 relaxation of a slab in our DFT code, 5 runs (76 atoms): 21 to 61 s each on 16 vCPUs (AMD EPYC, Intel Xeon).", "rev-vdW-DF2 single point on a slab in our DFT code, with a search for lower electronic states, 4 runs (76 to 86 atoms): 26 to 526 s each on 16 vCPUs (AMD EPYC, Intel Xeon).", "a search for a fragment's poses with the learned potential PET-MAD (86 atoms): 1,210 s on 16 vCPUs (Intel Xeon).", "a search for a step's saddles with the learned potential PET-MAD (86 atoms): 421 s on 16 vCPUs (AMD EPYC).", "rev-vdW-DF2 search for a saddle and its ends in our DFT code, with the learned potential PET-MAD choosing the steps (86 atoms): 734 s on 16 vCPUs (Intel Xeon).", "r²SCAN+rVV10 single point on a slab in our DFT code, with a search for lower electronic states, 2 runs (76 to 86 atoms): 98 to 302 s each on 16 vCPUs (AMD EPYC, Intel Xeon).", "optB88-vdW single point on a slab in our DFT code, with a search for lower electronic states, 2 runs (76 to 86 atoms): 39 to 43 s each on 16 vCPUs (AMD EPYC, Intel Xeon).", "RPBE single point on a slab in our DFT code, with a search for lower electronic states, 2 runs (76 to 86 atoms): 23 to 75 s each on 16 vCPUs (AMD EPYC, Intel Xeon).", "rev-vdW-DF2 force constants of an adsorbate by finite differences in our DFT code, 2 runs (86 atoms): 528 to 913 s each on 16 vCPUs (Intel Xeon)."]}